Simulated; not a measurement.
{"formula": "Ba2Rh4Ge5", "space_group": "Cmcm", "property": "relaxed structure and formation energy", "method": {"name": "r²SCAN", "program": "dft", "known_error": "On alloys and other crystals with few anions or none in our tests, it missed measured formation enthalpies by 0.05 eV per atom and volumes by 1.5% on average. Its competing phases and elements may have used any of our builds. Put on one zero, their energies agreed within 0.13 meV per atom in nine of ten, but about one magnetic run in fifty ended in another state."}, "notes": ["A learned potential took the relaxation's first steps, and DFT finished it. No distortion of lower symmetry was looked for, except any that an order of spins or orbitals brings, so the crystal may be unstable against one.", "The hull is built from a list of measured and predicted phases of these elements, in the same method. Most of those were relaxed by a learned potential and then loosely by DFT, which in a few left the potential's cell as it was.", "In our tests the cohesive energies of 22 transition metals missed by 0.4 eV per atom on average, and a compound carries its elements' errors in proportion.", "A label such as Rh1 counts that element's sites, in the structure's order.", "The formation energy is relative to bcc Ba, fcc Rh and diamond Ge.", "Our list of phases has no other structure of this formula, so none was compared."], "caution": "Some of these results are doubtful; see the notes after them.", "structure": {"cell": {"a": 11.333, "b": 6.807, "c": 11.584}, "sites": [["Ba", "8e", 0.2006, 0, 0], ["Rh", "8f", 0, 0.3074, 0.1351], ["Rh", "8g", 0.1217, 0.6471, 0.25], ["Ge", "4c", 0, 0.9752, 0.25], ["Ge", "8f", 0, 0.3418, 0.573], ["Ge", "8g", 0.1897, 0.3015, 0.25]], "relaxed_in": "r²SCAN", "before_relaxation": {"source": "a guess, made by putting other elements into another crystal's structure, and relaxing or resizing it with learned potentials", "space_group": "Cmcm", "cell": {"a": 11.281, "b": 6.858, "c": 11.561}, "sites": [["Ba", "8e", 0.1996, 0, 0], ["Rh", "8f", 0, 0.307, 0.1332], ["Rh", "8g", 0.1243, 0.6561, 0.25], ["Ge", "4c", 0, 0.9812, 0.25], ["Ge", "8f", 0, 0.345, 0.5743], ["Ge", "8g", 0.1864, 0.3093, 0.25]]}}, "values": {"formation_energy_eV_per_atom": -0.712, "energy_above_hull_meV_per_atom": 38, "cohesive_energy_eV_per_atom": 4.82, "band_gap_eV": 0.0, "states_at_fermi_level_per_eV_per_atom": 0.23, "unenhanced_sommerfeld_coefficient_mJ_per_K2_per_mol_of_atoms": 0.54, "density_g_per_cm3": 7.8, "volume_Å3_per_atom": 20.31, "magnetic_order": "none", "dimensions_of_bonding": 3, "is_polar": false, "nearest_neighbours_Å": {"Rh–Ge": 2.38, "Ba–Ge": 3.36}, "neighbours": {"Ba": "10 Ge at 3.36 to 3.69 Å, 4 Rh (2 at 3.46 and 2 at 3.67 Å) and 2 Ba at 3.58 Å", "Rh1": "5 Ge at 2.42 to 2.62 Å, 3 Rh (1 at 2.66 and 2 at 3.00 Å) and 2 Ba at 3.46 Å", "Rh2": "5 Ge at 2.38 to 2.63 Å, 3 Rh (1 at 2.76 and 2 at 3.00 Å) and 2 Ba at 3.67 Å", "Ge1": "4 Rh (2 at 2.62 and 2 at 2.63 Å), 4 Ge (2 at 2.98 and 2 at 3.09 Å) and 4 Ba at 3.69 Å", "Ge2": "4 Rh (1 at 2.42, 2 at 2.47 and 1 at 2.49 Å), 2 Ge at 2.74 and 2.98 Å and 4 Ba (2 at 3.36 and 2 at 3.66 Å)", "Ge3": "4 Rh (1 at 2.38, 1 at 2.48 and 2 at 2.53 Å), 1 Ge at 3.09 Å and 4 Ba (2 at 3.43 and 2 at 3.55 Å)"}, "lowest_mixture_of_other_formulas": [{"formula": "BaRh2Ge2", "space_group": "I4/mmm", "share_of_atoms": 0.682, "formation_energy_eV_per_atom": -0.824, "structure_is_from": "the Materials Project"}, {"formula": "RhGe", "space_group": "Pnma", "share_of_atoms": 0.182, "formation_energy_eV_per_atom": -0.558, "structure_is_from": "the Materials Project"}, {"formula": "BaGe2", "space_group": "Pnma", "share_of_atoms": 0.136, "formation_energy_eV_per_atom": -0.631, "structure_is_from": "the Materials Project"}], "energy_above_that_mixture_meV_per_atom": 38}, "notes_on_the_results": {"notes": ["The states at the Fermi level are averaged over about 0.1 eV. Its bands overlap so little that this average may be what gives it most of them, so they and the Sommerfeld coefficient are only rough.", "The relaxed crystal is itself among the listed phases, one built by analogy with a form of Ba₂Ir₄Ge₅.", "No lower state came from starting with parallel spins.", "It has no gap, as the valence and conduction bands overlap, by at least 0.08 eV."]}, "run_times": {"relaxation_and_ground_state": ["The learned potential PET-MAD, first guess at the structure, which DFT may not use (22 atoms): 10 s on 4 vCPUs (AMD EPYC).", "r²SCAN single point, 2 runs (22 atoms): 46 s (81 k-points, light settings) and 63 s (24 k-points, spin-polarised) on 4 vCPUs (Intel Xeon).", "r²SCAN single point, 3 runs (22 atoms): from 17 s (81 k-points, spin-polarised, light settings) to 26 s (180 k-points) on 16 vCPUs (Intel Xeon), summing to 64 s.", "r²SCAN relaxation (22 atoms, 108 k-points, 6 steps): 37 s on 16 vCPUs (Intel Xeon).", "r²SCAN single point with band energies, 3 runs (22 atoms, 108 k-points): from 17 s (bands at 23 k-points) to 51 s (bands at 109 k-points) on 16 vCPUs (Intel Xeon), summing to 1.8 min.", "Together these used 64 vCPU-minutes."]}}